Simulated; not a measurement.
{"material": "amorphous Si₀.₅Ta₀.₅O₁.₉₃N₀.₂₁ on GaN", "family": "amorphous insulators on GaN and silicon carbide", "design": {"channel": "GaN", "host": "Si", "guest": "Ta", "share": 0.5, "nitrogen": 0.1}, "what": "one periodic stack of amorphous Si₀.₅Ta₀.₅O₁.₉₃N₀.₂₁ and GaN(0001), with two interfaces", "formula": "Ga120Ta18H18N128O78Si18", "method": "Quenched from the melt with the learned potential PET-MAD, and partly relaxed in r²SCAN with the channel's inner planes held. The barriers use this stack's line-up, HSE06 edges for the channel, and dielectric-dependent PBE0 edges for the vibrating glass. The channel is two mirrored halves, whose backs are capped with hydrogen and face each other across a gap.", "check_against_measurements": {"summary": "Barriers for holes were compared with 18 photoemission values from three groups, mostly of simple oxides on GaN. A change of insulator within one group's values was 0.63 eV off, against 1.03 eV for predicting no change, but among the metal oxides alone it was hardly better than predicting no change. Barriers for electrons failed the same check (1.6 eV off, no better than no change), and oxynitrides, the interface's own dipole and the other properties are unchecked.", "properties": {"barrier for holes": {"bar": "missed, with an error in a change of 0.63 eV, where 0.5 was allowed and predicting no change gives 1.03", "least_change_taken_as_resolved": "0.65 eV"}}, "failed": {"barrier for electrons": "an error in a change of 1.63 eV, against a bar of 0.50 and 1.60 for predicting no change"}}, "known_limit": "Against 12 measured cases on GaN and SiC, ten of this method's conduction edges were within about 0.8 eV, as often high as low. MgO's was about 3 eV too low, and that of an oxide of Al and Ti 1.5 eV too high. So a change in the barrier for electrons between insulators was no better than predicting none.", "caveats": ["By our own rule, a cell is partly crystallised if its cations' strongest Bragg peak is over half a perfect crystal's. Glassy ones have 0.15 to 0.4 of it, and some lie between.", "The hybrid's gaps of these glasses can miss those of real films by about 2 eV either way. Silica's is 9.9 eV against a measured 8.9 (Afanas'ev and Stesmans, 2000), and MgO's barriers on GaN are 2.3 eV for holes and 0.1 for electrons, against a measured 1.2 and 2.8 (Supardan and colleagues, 2019)."], "against_photoemission": "This very pair wasn't compared. In the check's SiO₂ on GaN, the barrier for holes is within 0.1 eV of the median of 2 series of measurements (whose values span 1.2 eV). In the check's Ta₂O₅ on GaN, the insulator's conduction edge over the channel's valence edge is 0.78 eV above one group's measured value, and the barrier for holes is 0.44 eV above one group's measured value. Nitrogen moves the valence edge, and this design may miss by another amount.", "quench_ps": 13.8, "partly_crystallised": false, "strongest_bragg_peak_of_the_cations": 0.246, "barriers_ev": {"electrons": 2.105, "holes": 0.889}, "r2scan_gap_at_one_k_point_ev": 1.717, "largest_force_left_ev_angstrom": 0.065, "structure_from_learned_potential": {"lattice_angstrom": [[9.567, 5.524, 0.0], [-9.567, 5.524, 0.0], [0.0, 0.0, 46.887]], "sites_fractional": [["Ga", 0.0006, 0.497, 0.6012], ["Ga", 0.1748, 0.8336, 0.5975], ["Ga", 0.0062, 0.0078, 0.5937], ["Ga", 0.1658, 0.3308, 0.597], ["Ga", 0.3343, 0.6621, 0.5983], ["Ga", 0.3309, 0.1623, 0.6016], ["Ga", 0.4951, 0.4961, 0.5988], ["Ga", 0.6699, 0.83, 0.5928], ["Ga", 0.5067, 0.0016, 0.5968], ["Ga", 0.6623, 0.3339, 0.5998], ["Ga", 0.8342, 0.6814, 0.6013], ["Ga", 0.8326, 0.1644, 0.6003], ["N", 0.1663, 0.6645, 0.5856], ["N", 0.3367, 0.9997, 0.5848], ["N", 0.1761, 0.1716, 0.5831], ["N", 0.3321, 0.4994, 0.5839], ["N", 0.5017, 0.8292, 0.5837], ["N", 0.4943, 0.3299, 0.5852], ["N", 0.6644, 0.661, 0.584], ["N", 0.8312, 0.9997, 0.5832], ["N", 0.6699, 0.1709, 0.585], ["N", 0.8348, 0.5075, 0.5888], ["N", 0.0079, 0.8354, 0.5854], ["N", 0.9962, 0.3302, 0.585], ["Ga", 0.1662, 0.6657, 0.5434], ["Ga", 0.3336, 0.001, 0.5432], ["Ga", 0.17, 0.1688, 0.5424], ["Ga", 0.3336, 0.5001, 0.5429], ["Ga", 0.4991, 0.8324, 0.5422], ["Ga", 0.4985, 0.3322, 0.5438], ["Ga", 0.6662, 0.6643, 0.5425], ["Ga", 0.833, 0.0014, 0.5419], ["Ga", 0.6678, 0.168, 0.5435], ["Ga", 0.8336, 0.501, 0.545], ["Ga", 0.0008, 0.8323, 0.5431], ["Ga", 0.9991, 0.3329, 0.5436], ["N", 0.0, 0.5, 0.5294], ["N", 0.1667, 0.8333, 0.5294], ["N", 0.0, 0.0, 0.5294], ["N", 0.1667, 0.3333, 0.5294], ["N", 0.3333, 0.6667, 0.5294], ["N", 0.3333, 0.1667, 0.5294], ["N", 0.5, 0.5, 0.5294], ["N", 0.6667, 0.8333, 0.5294], ["N", 0.5, 0.0, 0.5294], ["N", 0.6667, 0.3333, 0.5294], ["N", 0.8333, 0.6667, 0.5294], ["N", 0.8333, 0.1667, 0.5294], ["Ga", 0.0, 0.5, 0.4876], ["Ga", 0.1667, 0.8333, 0.4876], ["Ga", 0.0, 0.0, 0.4876], ["Ga", 0.1667, 0.3333, 0.4876], ["Ga", 0.3333, 0.6667, 0.4876], ["Ga", 0.3333, 0.1667, 0.4876], ["Ga", 0.5, 0.5, 0.4876], ["Ga", 0.6667, 0.8333, 0.4876], ["Ga", 0.5, 0.0, 0.4876], ["Ga", 0.6667, 0.3333, 0.4876], ["Ga", 0.8333, 0.6667, 0.4876], ["Ga", 0.8333, 0.1667, 0.4876], ["N", 0.1667, 0.6667, 0.474], ["N", 0.3333, 1.0, 0.474], ["N", 0.1667, 0.1667, 0.474], ["N", 0.3333, 0.5, 0.474], ["N", 0.5, 0.8333, 0.474], ["N", 0.5, 0.3333, 0.474], ["N", 0.6667, 0.6667, 0.474], ["N", 0.8333, 1.0, 0.474], ["N", 0.6667, 0.1667, 0.474], ["N", 0.8333, 0.5, 0.474], ["N", 0.0, 0.8333, 0.474], ["N", 1.0, 0.3333, 0.474], ["Ga", 0.1667, 0.6667, 0.4322], ["Ga", 0.3333, 1.0, 0.4322], ["Ga", 0.1667, 0.1667, 0.4322], ["Ga", 0.3333, 0.5, 0.4322], ["Ga", 0.5, 0.8333, 0.4322], ["Ga", 0.5, 0.3333, 0.4322], ["Ga", 0.6667, 0.6667, 0.4322], ["Ga", 0.8333, 1.0, 0.4322], ["Ga", 0.6667, 0.1667, 0.4322], ["Ga", 0.8333, 0.5, 0.4322], ["Ga", 0.0, 0.8333, 0.4322], ["Ga", 1.0, 0.3333, 0.4322], ["N", 0.0, 0.5, 0.4186], ["N", 0.1667, 0.8333, 0.4186], ["N", 0.0, 0.0, 0.4186], ["N", 0.1667, 0.3333, 0.4186], ["N", 0.3333, 0.6667, 0.4186], ["N", 0.3333, 0.1667, 0.4186], ["N", 0.5, 0.5, 0.4186], ["N", 0.6667, 0.8333, 0.4186], ["N", 0.5, 0.0, 0.4186], ["N", 0.6667, 0.3333, 0.4186], ["N", 0.8333, 0.6667, 0.4186], ["N", 0.8333, 0.1667, 0.4186], ["Ga", 0.0, 0.5, 0.3768], ["Ga", 0.1667, 0.8333, 0.3768], ["Ga", 0.0, 0.0, 0.3768], ["Ga", 0.1667, 0.3333, 0.3768], ["Ga", 0.3333, 0.6667, 0.3768], ["Ga", 0.3333, 0.1667, 0.3768], ["Ga", 0.5, 0.5, 0.3768], ["Ga", 0.6667, 0.8333, 0.3768], ["Ga", 0.5, 0.0, 0.3768], ["Ga", 0.6667, 0.3333, 0.3768], ["Ga", 0.8333, 0.6667, 0.3768], ["Ga", 0.8333, 0.1667, 0.3768], ["N", 0.1667, 0.6667, 0.3632], ["N", 0.3333, 1.0, 0.3632], ["N", 0.1667, 0.1667, 0.3632], ["N", 0.3333, 0.5, 0.3632], ["N", 0.5, 0.8333, 0.3632], ["N", 0.5, 0.3333, 0.3632], ["N", 0.6667, 0.6667, 0.3632], ["N", 0.8333, 1.0, 0.3632], ["N", 0.6667, 0.1667, 0.3632], ["N", 0.8333, 0.5, 0.3632], ["N", 0.0, 0.8333, 0.3632], ["N", 1.0, 0.3333, 0.3632], ["H", 0.3333, 1.0, 0.3414], ["H", 0.1667, 0.1667, 0.3414], ["H", 0.3333, 0.5, 0.3414], ["H", 0.5, 0.8333, 0.3414], ["H", 0.6667, 0.6667, 0.3414], ["H", 0.6667, 0.1667, 0.3414], ["H", 0.8333, 0.5, 0.3414], ["H", 0.0, 0.8333, 0.3414], ["H", 1.0, 0.3333, 0.3414], ["Ga", 0.0015, 0.5001, 0.001], ["Ga", 0.1616, 0.8334, 0.0018], ["Ga", 0.0011, 0.0013, 0.9979], ["Ga", 0.1692, 0.3349, 0.0013], ["Ga", 0.334, 0.6725, 0.0036], ["Ga", 0.3349, 0.1647, 0.9997], ["Ga", 0.4942, 0.5065, 0.9961], ["Ga", 0.6702, 0.8371, 0.0026], ["Ga", 0.4988, 0.003, 0.0077], ["Ga", 0.6599, 0.3402, 0.9981], ["Ga", 0.8292, 0.6659, 0.9985], ["Ga", 0.8375, 0.1752, 0.0011], ["N", 0.167, 0.6713, 0.0152], ["N", 0.3292, 0.9969, 0.0158], ["N", 0.1671, 0.1645, 0.0129], ["N", 0.3333, 0.5048, 0.0141], ["N", 0.5026, 0.8385, 0.016], ["N", 0.4925, 0.338, 0.0129], ["N", 0.6633, 0.665, 0.0136], ["N", 0.8379, 0.0066, 0.013], ["N", 0.665, 0.1735, 0.0128], ["N", 0.8327, 0.5, 0.0125], ["N", 0.9945, 0.8329, 0.013], ["N", 0.0068, 0.3388, 0.0153], ["Ga", 0.1665, 0.6672, 0.0563], ["Ga", 0.3313, 0.9997, 0.057], ["Ga", 0.1666, 0.1658, 0.0549], ["Ga", 0.3344, 0.4999, 0.0555], ["Ga", 0.5004, 0.8329, 0.0573], ["Ga", 0.4988, 0.3346, 0.0545], ["Ga", 0.6657, 0.6647, 0.055], ["Ga", 0.8351, 0.0013, 0.0552], ["Ga", 0.6684, 0.17, 0.0558], ["Ga", 0.8332, 0.5003, 0.0547], ["Ga", 0.9982, 0.833, 0.055], ["Ga", 0.002, 0.335, 0.0562], ["N", 0.0, 0.5, 0.069], ["N", 0.1667, 0.8333, 0.069], ["N", 0.0, 0.0, 0.069], ["N", 0.1667, 0.3333, 0.069], ["N", 0.3333, 0.6667, 0.069], ["N", 0.3333, 0.1667, 0.069], ["N", 0.5, 0.5, 0.069], ["N", 0.6667, 0.8333, 0.069], ["N", 0.5, 0.0, 0.069], ["N", 0.6667, 0.3333, 0.069], ["N", 0.8333, 0.6667, 0.069], ["N", 0.8333, 0.1667, 0.069], ["Ga", 0.0, 0.5, 0.1108], ["Ga", 0.1667, 0.8333, 0.1108], ["Ga", 0.0, 0.0, 0.1108], ["Ga", 0.1667, 0.3333, 0.1108], ["Ga", 0.3333, 0.6667, 0.1108], ["Ga", 0.3333, 0.1667, 0.1108], ["Ga", 0.5, 0.5, 0.1108], ["Ga", 0.6667, 0.8333, 0.1108], ["Ga", 0.5, 0.0, 0.1108], ["Ga", 0.6667, 0.3333, 0.1108], ["Ga", 0.8333, 0.6667, 0.1108], ["Ga", 0.8333, 0.1667, 0.1108], ["N", 0.1667, 0.6667, 0.1244], ["N", 0.3333, 1.0, 0.1244], ["N", 0.1667, 0.1667, 0.1244], ["N", 0.3333, 0.5, 0.1244], ["N", 0.5, 0.8333, 0.1244], ["N", 0.5, 0.3333, 0.1244], ["N", 0.6667, 0.6667, 0.1244], ["N", 0.8333, 1.0, 0.1244], ["N", 0.6667, 0.1667, 0.1244], ["N", 0.8333, 0.5, 0.1244], ["N", 0.0, 0.8333, 0.1244], ["N", 1.0, 0.3333, 0.1244], ["Ga", 0.1667, 0.6667, 0.1662], ["Ga", 0.3333, 1.0, 0.1662], ["Ga", 0.1667, 0.1667, 0.1662], ["Ga", 0.3333, 0.5, 0.1662], ["Ga", 0.5, 0.8333, 0.1662], ["Ga", 0.5, 0.3333, 0.1662], ["Ga", 0.6667, 0.6667, 0.1662], ["Ga", 0.8333, 1.0, 0.1662], ["Ga", 0.6667, 0.1667, 0.1662], ["Ga", 0.8333, 0.5, 0.1662], ["Ga", 0.0, 0.8333, 0.1662], ["Ga", 1.0, 0.3333, 0.1662], ["N", 0.0, 0.5, 0.1798], ["N", 0.1667, 0.8333, 0.1798], ["N", 0.0, 0.0, 0.1798], ["N", 0.1667, 0.3333, 0.1798], ["N", 0.3333, 0.6667, 0.1798], ["N", 0.3333, 0.1667, 0.1798], ["N", 0.5, 0.5, 0.1798], ["N", 0.6667, 0.8333, 0.1798], ["N", 0.5, 0.0, 0.1798], ["N", 0.6667, 0.3333, 0.1798], ["N", 0.8333, 0.6667, 0.1798], ["N", 0.8333, 0.1667, 0.1798], ["Ga", 0.0, 0.5, 0.2216], ["Ga", 0.1667, 0.8333, 0.2216], ["Ga", 0.0, 0.0, 0.2216], ["Ga", 0.1667, 0.3333, 0.2216], ["Ga", 0.3333, 0.6667, 0.2216], ["Ga", 0.3333, 0.1667, 0.2216], ["Ga", 0.5, 0.5, 0.2216], ["Ga", 0.6667, 0.8333, 0.2216], ["Ga", 0.5, 0.0, 0.2216], ["Ga", 0.6667, 0.3333, 0.2216], ["Ga", 0.8333, 0.6667, 0.2216], ["Ga", 0.8333, 0.1667, 0.2216], ["N", 0.1667, 0.6667, 0.2352], ["N", 0.3333, 1.0, 0.2352], ["N", 0.1667, 0.1667, 0.2352], ["N", 0.3333, 0.5, 0.2352], ["N", 0.5, 0.8333, 0.2352], ["N", 0.5, 0.3333, 0.2352], ["N", 0.6667, 0.6667, 0.2352], ["N", 0.8333, 1.0, 0.2352], ["N", 0.6667, 0.1667, 0.2352], ["N", 0.8333, 0.5, 0.2352], ["N", 0.0, 0.8333, 0.2352], ["N", 1.0, 0.3333, 0.2352], ["H", 0.3333, 1.0, 0.257], ["H", 0.1667, 0.1667, 0.257], ["H", 0.3333, 0.5, 0.257], ["H", 0.5, 0.8333, 0.257], ["H", 0.6667, 0.6667, 0.257], ["H", 0.6667, 0.1667, 0.257], ["H", 0.8333, 0.5, 0.257], ["H", 0.0, 0.8333, 0.257], ["H", 1.0, 0.3333, 0.257], ["O", 0.0284, 0.4888, 0.6396], ["O", 0.1763, 0.4892, 0.8084], ["O", 0.1444, 0.2433, 0.91], ["O", 0.9887, 0.5048, 0.7661], ["O", 0.0254, 0.9981, 0.9587], ["O", 0.4935, 0.1962, 0.8147], ["Si", 0.929, 0.9232, 0.6506], ["O", 0.748, 0.4766, 0.9083], ["N", 0.9097, 0.332, 0.9113], ["O", 0.9341, 0.9059, 0.8926], ["Si", 0.9175, 0.8164, 0.8633], ["O", 0.6471, 0.8379, 0.9647], ["Ta", 0.0323, 0.4731, 0.8887], ["O", 0.8569, 0.6116, 0.7961], ["O", 0.9084, 0.4877, 0.863], ["Si", 0.1137, 0.1145, 0.7692], ["Si", 0.3746, 0.8317, 0.6494], ["O", 0.2339, 0.8521, 0.6437], ["Si", 0.3642, 0.1854, 0.8965], ["Ta", 0.5553, 0.1556, 0.8539], ["Ta", 0.2878, 0.4035, 0.928], ["O", 0.1744, 0.0558, 0.7452], ["O", 0.3575, 0.193, 0.8614], ["O", 0.9505, 0.7827, 0.7534], ["O", 0.8649, 0.8621, 0.8355], ["O", 0.9763, 0.2628, 0.6809], ["O", 0.4686, 0.3512, 0.6782], ["O", 0.2091, 0.5228, 0.7475], ["O", 0.1876, 0.1227, 0.8006], ["Ta", 0.6006, 0.6819, 0.7249], ["O", 0.0787, 0.8495, 0.8584], ["O", 0.1657, 0.8409, 0.9609], ["O", 0.6193, 0.3243, 0.6371], ["O", 0.2243, 0.668, 0.8573], ["O", 0.5761, 0.618, 0.688], ["O", 0.6441, 0.8002, 0.8641], ["Ta", 0.6603, 0.5268, 0.9368], ["Si", 0.8495, 0.8494, 0.7599], ["Si", 0.5577, 0.7045, 0.8901], ["O", 0.0531, 0.9049, 0.6647], ["O", 0.345, 0.9025, 0.9275], ["O", 0.4844, 0.011, 0.7258], ["Si", 0.837, 0.1148, 0.67], ["N", 0.4835, 0.5493, 0.9539], ["Ta", 0.6534, 0.5414, 0.7879], ["O", 0.3649, 0.7112, 0.9638], ["O", 0.7788, 0.8401, 0.7284], ["O", 0.9468, 0.0069, 0.7712], ["Ta", 0.5357, 0.983, 0.9101], ["Ta", 0.3476, 0.2551, 0.8202], ["O", 0.5827, 0.5369, 0.7468], ["Si", 0.5586, 0.2097, 0.7812], ["O", 0.532, 0.1519, 0.6793], ["Ta", 0.2689, 0.6741, 0.7241], ["O", 0.3002, 0.3735, 0.8381], ["N", 0.7137, 0.7492, 0.7816], ["Si", 0.8378, 0.2007, 0.934], ["O", 0.6349, 0.3604, 0.8602], ["Si", 0.7708, 0.4926, 0.8737], ["O", 0.628, 0.3796, 0.9619], ["N", 0.3881, 0.9716, 0.8466], ["Si", 0.5438, 0.0273, 0.6938], ["Ta", 0.6713, 0.7902, 0.8225], ["O", 0.4243, 0.8621, 0.6829], ["Si", 0.5113, 0.721, 0.9486], ["Ta", 0.1241, 0.4303, 0.6642], ["Ta", 0.3009, 0.5439, 0.8446], ["O", 0.854, 0.9758, 0.6732], ["Ta", 0.0769, 0.3961, 0.7775], ["N", 0.2085, 0.7927, 0.7435], ["O", 0.1622, 0.592, 0.6922], ["O", 0.1354, 0.2688, 0.7645], ["O", 0.6245, 0.0437, 0.876], ["O", 0.8784, 0.2538, 0.9663], ["O", 0.6624, 0.1012, 0.9365], ["O", 0.2105, 0.3361, 0.9629], ["O", 0.4908, 0.524, 0.6365], ["O", 0.6415, 0.6486, 0.9088], ["O", 0.174, 0.3513, 0.6353], ["Si", 0.4901, 0.2415, 0.6585], ["O", 0.6636, 0.3733, 0.7767], ["O", 0.7166, 0.1935, 0.8323], ["O", 0.308, 0.4707, 0.6813], ["O", 0.4636, 0.7308, 0.7301], ["O", 0.9094, 0.2449, 0.7933], ["O", 0.4876, 0.1412, 0.898], ["O", 0.4078, 0.5692, 0.8802], ["O", 0.6306, 0.5902, 0.8247], ["O", 0.4163, 0.337, 0.9132], ["O", 0.8212, 0.7807, 0.6332], ["O", 0.1281, 0.4099, 0.8666], ["O", 0.0584, 0.5608, 0.9641], ["O", 0.4164, 0.1305, 0.7632], ["Si", 0.2209, 0.9818, 0.6611], ["O", 0.8133, 0.6523, 0.8676], ["Ta", 0.1903, 0.6819, 0.9395], ["N", 0.3295, 0.13, 0.6422], ["O", 0.7153, 0.9742, 0.8107], ["O", 0.802, 0.6601, 0.9595], ["O", 0.4561, 0.6861, 0.8246], ["O", 0.4498, 0.3901, 0.7937], ["Ta", 0.3035, 0.9922, 0.7343], ["Si", 0.7511, 0.1322, 0.8039], ["Si", 0.2698, 0.9887, 0.942], ["O", 0.7045, 0.0671, 0.6918], ["O", 0.8793, 0.083, 0.9258], ["O", 0.2687, 0.9962, 0.6947], ["O", 0.3633, 0.1103, 0.9642], ["N", 0.221, 0.0554, 0.9148], ["N", 0.516, 0.7941, 0.9154], ["Si", 0.4518, 0.4842, 0.6691], ["O", 0.5049, 0.9603, 0.6342], ["O", 0.3315, 0.6788, 0.6378], ["O", 0.1562, 0.7812, 0.8029], ["O", 0.0861, 0.6604, 0.9078], ["Ta", 0.0196, 0.6837, 0.7746], ["Ta", 0.028, 0.0462, 0.9203], ["Ta", 0.2159, 0.8201, 0.8418], ["O", 0.0122, 0.0562, 0.6302], ["O", 0.6416, 0.1243, 0.7799], ["O", 0.221, 0.534, 0.9218], ["O", 0.8032, 0.1424, 0.6383]]}, "structure_after_r2scan": {"lattice_angstrom": [[9.567, 5.524, 0.0], [-9.567, 5.524, 0.0], [0.0, 0.0, 46.887]], "sites_fractional": [["Ga", 0.0009, 0.4972, 0.6005], ["Ga", 0.1743, 0.8327, 0.5978], ["Ga", 0.0058, 0.0104, 0.5936], ["Ga", 0.1656, 0.331, 0.5972], ["Ga", 0.3366, 0.6633, 0.5982], ["Ga", 0.3298, 0.16, 0.6011], ["Ga", 0.4941, 0.4956, 0.5987], ["Ga", 0.6788, 0.8292, 0.5972], ["Ga", 0.5071, 0.9996, 0.5966], ["Ga", 0.6597, 0.3318, 0.5999], ["Ga", 0.8317, 0.68, 0.5993], ["Ga", 0.8321, 0.1638, 0.5997], ["N", 0.1672, 0.6647, 0.5853], ["N", 0.3365, 0.9981, 0.5845], ["N", 0.1764, 0.1723, 0.5829], ["N", 0.3316, 0.4992, 0.5838], ["N", 0.5078, 0.829, 0.5848], ["N", 0.4929, 0.3291, 0.5851], ["N", 0.6624, 0.6586, 0.5835], ["N", 0.8314, 0.0002, 0.5829], ["N", 0.669, 0.1707, 0.5849], ["N", 0.8333, 0.5058, 0.5887], ["N", 0.0074, 0.8364, 0.5857], ["N", 0.9963, 0.3304, 0.5849], ["Ga", 0.1666, 0.666, 0.5434], ["Ga", 0.3338, 0.0008, 0.5432], ["Ga", 0.1701, 0.1691, 0.5423], ["Ga", 0.3335, 0.5001, 0.5429], ["Ga", 0.5011, 0.8323, 0.5432], ["Ga", 0.4982, 0.3324, 0.5438], ["Ga", 0.6654, 0.6651, 0.5425], ["Ga", 0.8317, 0.0005, 0.5422], ["Ga", 0.6676, 0.1679, 0.5435], ["Ga", 0.8331, 0.5006, 0.5448], ["Ga", 0.0011, 0.8329, 0.5431], ["Ga", 0.9991, 0.3326, 0.5435], ["N", 0.0, 0.5, 0.5294], ["N", 0.1667, 0.8333, 0.5294], ["N", 0.0, 0.0, 0.5294], ["N", 0.1667, 0.3333, 0.5294], ["N", 0.3333, 0.6667, 0.5294], ["N", 0.3333, 0.1667, 0.5294], ["N", 0.5, 0.5, 0.5294], ["N", 0.6667, 0.8333, 0.5294], ["N", 0.5, 0.0, 0.5294], ["N", 0.6667, 0.3333, 0.5294], ["N", 0.8333, 0.6667, 0.5294], ["N", 0.8333, 0.1667, 0.5294], ["Ga", 0.0, 0.5, 0.4876], ["Ga", 0.1667, 0.8333, 0.4876], ["Ga", 0.0, 0.0, 0.4876], ["Ga", 0.1667, 0.3333, 0.4876], ["Ga", 0.3333, 0.6667, 0.4876], ["Ga", 0.3333, 0.1667, 0.4876], ["Ga", 0.5, 0.5, 0.4876], ["Ga", 0.6667, 0.8333, 0.4876], ["Ga", 0.5, 0.0, 0.4876], ["Ga", 0.6667, 0.3333, 0.4876], ["Ga", 0.8333, 0.6667, 0.4876], ["Ga", 0.8333, 0.1667, 0.4876], ["N", 0.1667, 0.6667, 0.474], ["N", 0.3333, 1.0, 0.474], ["N", 0.1667, 0.1667, 0.474], ["N", 0.3333, 0.5, 0.474], ["N", 0.5, 0.8333, 0.474], ["N", 0.5, 0.3333, 0.474], ["N", 0.6667, 0.6667, 0.474], ["N", 0.8333, 1.0, 0.474], ["N", 0.6667, 0.1667, 0.474], ["N", 0.8333, 0.5, 0.474], ["N", 0.0, 0.8333, 0.474], ["N", 1.0, 0.3333, 0.474], ["Ga", 0.1667, 0.6667, 0.4322], ["Ga", 0.3333, 1.0, 0.4322], ["Ga", 0.1667, 0.1667, 0.4322], ["Ga", 0.3333, 0.5, 0.4322], ["Ga", 0.5, 0.8333, 0.4322], ["Ga", 0.5, 0.3333, 0.4322], ["Ga", 0.6667, 0.6667, 0.4322], ["Ga", 0.8333, 1.0, 0.4322], ["Ga", 0.6667, 0.1667, 0.4322], ["Ga", 0.8333, 0.5, 0.4322], ["Ga", 0.0, 0.8333, 0.4322], ["Ga", 1.0, 0.3333, 0.4322], ["N", 0.0, 0.5, 0.4186], ["N", 0.1667, 0.8333, 0.4186], ["N", 0.0, 0.0, 0.4186], ["N", 0.1667, 0.3333, 0.4186], ["N", 0.3333, 0.6667, 0.4186], ["N", 0.3333, 0.1667, 0.4186], ["N", 0.5, 0.5, 0.4186], ["N", 0.6667, 0.8333, 0.4186], ["N", 0.5, 0.0, 0.4186], ["N", 0.6667, 0.3333, 0.4186], ["N", 0.8333, 0.6667, 0.4186], ["N", 0.8333, 0.1667, 0.4186], ["Ga", 0.0, 0.5, 0.3768], ["Ga", 0.1667, 0.8333, 0.3768], ["Ga", 0.0, 0.0, 0.3768], ["Ga", 0.1667, 0.3333, 0.3768], ["Ga", 0.3333, 0.6667, 0.3768], ["Ga", 0.3333, 0.1667, 0.3768], ["Ga", 0.5, 0.5, 0.3768], ["Ga", 0.6667, 0.8333, 0.3768], ["Ga", 0.5, 0.0, 0.3768], ["Ga", 0.6667, 0.3333, 0.3768], ["Ga", 0.8333, 0.6667, 0.3768], ["Ga", 0.8333, 0.1667, 0.3768], ["N", 0.1667, 0.6667, 0.3632], ["N", 0.3333, 1.0, 0.3632], ["N", 0.1667, 0.1667, 0.3632], ["N", 0.3333, 0.5, 0.3632], ["N", 0.5, 0.8333, 0.3632], ["N", 0.5, 0.3333, 0.3632], ["N", 0.6667, 0.6667, 0.3632], ["N", 0.8333, 1.0, 0.3632], ["N", 0.6667, 0.1667, 0.3632], ["N", 0.8333, 0.5, 0.3632], ["N", 0.0, 0.8333, 0.3632], ["N", 1.0, 0.3333, 0.3632], ["H", 0.3333, 1.0, 0.3414], ["H", 0.1667, 0.1667, 0.3414], ["H", 0.3333, 0.5, 0.3414], ["H", 0.5, 0.8333, 0.3414], ["H", 0.6667, 0.6667, 0.3414], ["H", 0.6667, 0.1667, 0.3414], ["H", 0.8333, 0.5, 0.3414], ["H", 0.0, 0.8333, 0.3414], ["H", 1.0, 0.3333, 0.3414], ["Ga", 0.0033, 0.5017, 0.0012], ["Ga", 0.1626, 0.832, 0.0014], ["Ga", 0.9994, 0.999, 0.9973], ["Ga", 0.1682, 0.332, 0.9999], ["Ga", 0.335, 0.6699, 0.0033], ["Ga", 0.3345, 0.162, 0.9989], ["Ga", 0.4938, 0.5032, 0.9956], ["Ga", 0.6698, 0.8348, 0.0023], ["Ga", 0.499, 0.002, 0.0065], ["Ga", 0.6605, 0.339, 0.9981], ["Ga", 0.8297, 0.6651, 0.9985], ["Ga", 0.8387, 0.1708, 0.0004], ["N", 0.1689, 0.6709, 0.0151], ["N", 0.3299, 0.996, 0.0156], ["N", 0.1665, 0.1623, 0.0124], ["N", 0.3326, 0.5016, 0.0139], ["N", 0.5025, 0.8375, 0.0157], ["N", 0.4923, 0.335, 0.0126], ["N", 0.6634, 0.6628, 0.0135], ["N", 0.8371, 0.0026, 0.0135], ["N", 0.6676, 0.1723, 0.012], ["N", 0.8334, 0.4996, 0.0127], ["N", 0.9957, 0.8319, 0.0128], ["N", 0.0056, 0.3375, 0.0146], ["Ga", 0.1668, 0.6674, 0.0562], ["Ga", 0.3315, 0.9997, 0.0567], ["Ga", 0.1664, 0.1655, 0.0545], ["Ga", 0.334, 0.4992, 0.0552], ["Ga", 0.5005, 0.833, 0.0569], ["Ga", 0.4982, 0.3343, 0.0543], ["Ga", 0.6656, 0.6644, 0.0548], ["Ga", 0.835, 0.0005, 0.0551], ["Ga", 0.6687, 0.1697, 0.0554], ["Ga", 0.8332, 0.5004, 0.0547], ["Ga", 0.9983, 0.8331, 0.0548], ["Ga", 0.002, 0.3347, 0.0556], ["N", 0.0, 0.5, 0.069], ["N", 0.1667, 0.8333, 0.069], ["N", 0.0, 0.0, 0.069], ["N", 0.1667, 0.3333, 0.069], ["N", 0.3333, 0.6667, 0.069], ["N", 0.3333, 0.1667, 0.069], ["N", 0.5, 0.5, 0.069], ["N", 0.6667, 0.8333, 0.069], ["N", 0.5, 0.0, 0.069], ["N", 0.6667, 0.3333, 0.069], ["N", 0.8333, 0.6667, 0.069], ["N", 0.8333, 0.1667, 0.069], ["Ga", 0.0, 0.5, 0.1108], ["Ga", 0.1667, 0.8333, 0.1108], ["Ga", 0.0, 0.0, 0.1108], ["Ga", 0.1667, 0.3333, 0.1108], ["Ga", 0.3333, 0.6667, 0.1108], ["Ga", 0.3333, 0.1667, 0.1108], ["Ga", 0.5, 0.5, 0.1108], ["Ga", 0.6667, 0.8333, 0.1108], ["Ga", 0.5, 0.0, 0.1108], ["Ga", 0.6667, 0.3333, 0.1108], ["Ga", 0.8333, 0.6667, 0.1108], ["Ga", 0.8333, 0.1667, 0.1108], ["N", 0.1667, 0.6667, 0.1244], ["N", 0.3333, 1.0, 0.1244], ["N", 0.1667, 0.1667, 0.1244], ["N", 0.3333, 0.5, 0.1244], ["N", 0.5, 0.8333, 0.1244], ["N", 0.5, 0.3333, 0.1244], ["N", 0.6667, 0.6667, 0.1244], ["N", 0.8333, 1.0, 0.1244], ["N", 0.6667, 0.1667, 0.1244], ["N", 0.8333, 0.5, 0.1244], ["N", 0.0, 0.8333, 0.1244], ["N", 1.0, 0.3333, 0.1244], ["Ga", 0.1667, 0.6667, 0.1662], ["Ga", 0.3333, 1.0, 0.1662], ["Ga", 0.1667, 0.1667, 0.1662], ["Ga", 0.3333, 0.5, 0.1662], ["Ga", 0.5, 0.8333, 0.1662], ["Ga", 0.5, 0.3333, 0.1662], ["Ga", 0.6667, 0.6667, 0.1662], ["Ga", 0.8333, 1.0, 0.1662], ["Ga", 0.6667, 0.1667, 0.1662], ["Ga", 0.8333, 0.5, 0.1662], ["Ga", 0.0, 0.8333, 0.1662], ["Ga", 1.0, 0.3333, 0.1662], ["N", 0.0, 0.5, 0.1798], ["N", 0.1667, 0.8333, 0.1798], ["N", 0.0, 0.0, 0.1798], ["N", 0.1667, 0.3333, 0.1798], ["N", 0.3333, 0.6667, 0.1798], ["N", 0.3333, 0.1667, 0.1798], ["N", 0.5, 0.5, 0.1798], ["N", 0.6667, 0.8333, 0.1798], ["N", 0.5, 0.0, 0.1798], ["N", 0.6667, 0.3333, 0.1798], ["N", 0.8333, 0.6667, 0.1798], ["N", 0.8333, 0.1667, 0.1798], ["Ga", 0.0, 0.5, 0.2216], ["Ga", 0.1667, 0.8333, 0.2216], ["Ga", 0.0, 0.0, 0.2216], ["Ga", 0.1667, 0.3333, 0.2216], ["Ga", 0.3333, 0.6667, 0.2216], ["Ga", 0.3333, 0.1667, 0.2216], ["Ga", 0.5, 0.5, 0.2216], ["Ga", 0.6667, 0.8333, 0.2216], ["Ga", 0.5, 0.0, 0.2216], ["Ga", 0.6667, 0.3333, 0.2216], ["Ga", 0.8333, 0.6667, 0.2216], ["Ga", 0.8333, 0.1667, 0.2216], ["N", 0.1667, 0.6667, 0.2352], ["N", 0.3333, 1.0, 0.2352], ["N", 0.1667, 0.1667, 0.2352], ["N", 0.3333, 0.5, 0.2352], ["N", 0.5, 0.8333, 0.2352], ["N", 0.5, 0.3333, 0.2352], ["N", 0.6667, 0.6667, 0.2352], ["N", 0.8333, 1.0, 0.2352], ["N", 0.6667, 0.1667, 0.2352], ["N", 0.8333, 0.5, 0.2352], ["N", 0.0, 0.8333, 0.2352], ["N", 1.0, 0.3333, 0.2352], ["H", 0.3333, 1.0, 0.257], ["H", 0.1667, 0.1667, 0.257], ["H", 0.3333, 0.5, 0.257], ["H", 0.5, 0.8333, 0.257], ["H", 0.6667, 0.6667, 0.257], ["H", 0.6667, 0.1667, 0.257], ["H", 0.8333, 0.5, 0.257], ["H", 0.0, 0.8333, 0.257], ["H", 1.0, 0.3333, 0.257], ["O", 0.0239, 0.4889, 0.6391], ["O", 0.1688, 0.4714, 0.8088], ["O", 0.1395, 0.2264, 0.9108], ["O", 0.979, 0.4854, 0.7648], ["O", 0.0156, 0.9888, 0.9579], ["O", 0.4951, 0.1879, 0.8149], ["Si", 0.9213, 0.9323, 0.6494], ["O", 0.7533, 0.4687, 0.9084], ["N", 0.9113, 0.3212, 0.9124], ["O", 0.9312, 0.8818, 0.8915], ["Si", 0.9119, 0.795, 0.8618], ["O", 0.6466, 0.8316, 0.9644], ["Ta", 0.0337, 0.4596, 0.8891], ["O", 0.8425, 0.5888, 0.7931], ["O", 0.9088, 0.471, 0.8632], ["Si", 0.1053, 0.1017, 0.7692], ["Si", 0.369, 0.8312, 0.6491], ["O", 0.2264, 0.8484, 0.6428], ["Si", 0.3605, 0.1677, 0.8959], ["Ta", 0.5486, 0.1363, 0.8535], ["Ta", 0.2868, 0.389, 0.9263], ["O", 0.1666, 0.0469, 0.7444], ["O", 0.355, 0.1757, 0.861], ["O", 0.9482, 0.7716, 0.753], ["O", 0.8573, 0.8403, 0.8341], ["O", 0.9691, 0.2654, 0.6804], ["O", 0.4574, 0.35, 0.6772], ["O", 0.2024, 0.5102, 0.7473], ["O", 0.177, 0.107, 0.8005], ["Ta", 0.5972, 0.6743, 0.7259], ["O", 0.0726, 0.829, 0.8565], ["O", 0.1636, 0.831, 0.9609], ["O", 0.6081, 0.3189, 0.6368], ["O", 0.2213, 0.6505, 0.8576], ["O", 0.5747, 0.6173, 0.6884], ["O", 0.6383, 0.78, 0.8631], ["Ta", 0.6679, 0.5219, 0.9368], ["Si", 0.8448, 0.8359, 0.759], ["Si", 0.5537, 0.6876, 0.8896], ["O", 0.0381, 0.8954, 0.6608], ["O", 0.3454, 0.8898, 0.9282], ["O", 0.4748, 0.0088, 0.7253], ["Si", 0.83, 0.1186, 0.6697], ["N", 0.4899, 0.5427, 0.9539], ["Ta", 0.6405, 0.5179, 0.785], ["O", 0.3653, 0.7, 0.9636], ["O", 0.7783, 0.8313, 0.7273], ["O", 0.9389, 0.9924, 0.7711], ["Ta", 0.5368, 0.9709, 0.9103], ["Ta", 0.3414, 0.2363, 0.8194], ["O", 0.5682, 0.5167, 0.7452], ["Si", 0.5475, 0.1873, 0.7808], ["O", 0.5173, 0.1492, 0.6797], ["Ta", 0.264, 0.6606, 0.7238], ["O", 0.3004, 0.3583, 0.8379], ["N", 0.7026, 0.7306, 0.7791], ["Si", 0.8421, 0.1793, 0.9323], ["O", 0.6336, 0.3407, 0.8611], ["Si", 0.77, 0.4747, 0.8736], ["O", 0.6297, 0.3717, 0.9616], ["N", 0.3827, 0.9544, 0.8447], ["Si", 0.5342, 0.0261, 0.6933], ["Ta", 0.6636, 0.7685, 0.8213], ["O", 0.4181, 0.8604, 0.6825], ["Si", 0.5123, 0.7109, 0.9484], ["Ta", 0.1189, 0.4319, 0.6639], ["Ta", 0.2949, 0.5249, 0.8442], ["O", 0.852, 0.9827, 0.6734], ["Ta", 0.0683, 0.3803, 0.7775], ["N", 0.2, 0.7768, 0.7428], ["O", 0.1523, 0.5872, 0.692], ["O", 0.128, 0.2559, 0.7637], ["O", 0.6174, 0.0229, 0.8758], ["O", 0.8994, 0.2087, 0.9645], ["O", 0.6669, 0.0911, 0.9364], ["O", 0.2208, 0.3318, 0.9624], ["O", 0.4908, 0.5301, 0.6363], ["O", 0.6402, 0.6324, 0.9079], ["O", 0.1741, 0.3552, 0.6354], ["Si", 0.4781, 0.2383, 0.6582], ["O", 0.6473, 0.3491, 0.7731], ["O", 0.7092, 0.1708, 0.8323], ["O", 0.3071, 0.4798, 0.6812], ["O", 0.4601, 0.7242, 0.7302], ["O", 0.9018, 0.2266, 0.7932], ["O", 0.4827, 0.1219, 0.8978], ["O", 0.403, 0.5505, 0.8807], ["O", 0.6199, 0.5693, 0.822], ["O", 0.4116, 0.3193, 0.9123], ["O", 0.8033, 0.8005, 0.6294], ["O", 0.1251, 0.3911, 0.8671], ["O", 0.0572, 0.5491, 0.9639], ["O", 0.3969, 0.0976, 0.766], ["Si", 0.2083, 0.975, 0.6604], ["O", 0.8065, 0.6306, 0.8653], ["Ta", 0.1905, 0.6701, 0.9393], ["N", 0.3187, 0.1248, 0.6419], ["O", 0.7086, 0.9536, 0.8096], ["O", 0.8082, 0.6564, 0.9593], ["O", 0.4489, 0.6684, 0.8244], ["O", 0.4363, 0.3656, 0.7918], ["Ta", 0.2899, 0.9765, 0.7341], ["Si", 0.7438, 0.1119, 0.8035], ["Si", 0.2685, 0.9764, 0.9417], ["O", 0.696, 0.0704, 0.691], ["O", 0.869, 0.0593, 0.9184], ["O", 0.2492, 0.9801, 0.6941], ["O", 0.361, 0.1006, 0.9637], ["N", 0.2169, 0.0373, 0.9139], ["N", 0.5142, 0.779, 0.9149], ["Si", 0.449, 0.4885, 0.669], ["O", 0.4979, 0.9621, 0.6343], ["O", 0.3277, 0.6791, 0.6375], ["O", 0.1456, 0.754, 0.8023], ["O", 0.0863, 0.6492, 0.9078], ["Ta", 0.011, 0.6649, 0.7734], ["Ta", 0.021, 0.0255, 0.919], ["Ta", 0.2102, 0.799, 0.8407], ["O", 0.0105, 0.0665, 0.6298], ["O", 0.6338, 0.1053, 0.7798], ["O", 0.2185, 0.5216, 0.9214], ["O", 0.7965, 0.1412, 0.6376]]}, "definitions": "The barrier for holes is the channel's valence edge less the insulator's, and that for electrons is the insulator's conduction edge less the channel's. By our own rule, the glass's valence edge passes over one filled level for every 20 anions, which in oxides usually puts it 0.2 to 0.7 eV under the highest, and with nitrogen can put it further. Its conduction edge passes over up to as many empty levels that are spread over fewer than ten atoms.", "run_times": ["r²SCAN and HSE06 on the channel's crystal (4 atoms): 11 s on 16 vCPUs (Intel Xeon).", "melt, quench and vibrations of the glass with PET-MAD, 6 runs (107 atoms): 2,102 to 2,209 s each on 4 vCPUs (AMD EPYC).", "r²SCAN relaxation of the glass in the DFT code, 6 runs (107 atoms): 176 to 230 s each on 16 vCPUs (AMD EPYC, Intel Xeon).", "levels of the glass in the DFT code, once with HSE06 and twice with dielectric-dependent PBE0, 6 runs (107 atoms): 232 to 495 s each on 16 vCPUs (AMD EPYC, Intel Xeon).", "melt and quench of the insulator on the channel with PET-MAD, 10 runs (290 atoms): 1,155 to 1,581 s each on 16 vCPUs (AMD EPYC).", "r²SCAN relaxation of the stack in the DFT code, 10 runs (380 atoms): 465 to 951 s each on 16 vCPUs (AMD EPYC, Intel Xeon)."]}